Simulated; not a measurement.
{"formula": "C5H4N2O7U", "space_group": "P2_1/c", "property": "orbital make-up of the electronic states", "method": {"name": "r²SCAN+rVV10, with Löwdin's projections of the states", "program": "our DFT code", "known_error": "In our tests on 61 crystals, our DFT code and VASP agreed within 0.05 eV on a centre and 1 point on a share nine times in ten, but another choice of orbitals often changes a share by 10 to 60% of itself, and typically moves a centre by 0.1 eV, or by 0.3 for an early metal's d and 0.7 for a metal's p."}, "notes": ["Our DFT code projects the states on free atoms' orbitals, made orthogonal by Löwdin's method, and our own script averages over energy, so counts and shares are approximate.", "A shell's centre is the mean energy of the middle 80% of its filled states, over all its element's atoms, and its marks are the means around their 10% and 90% points. Its count includes its share of the bonds, so a formally empty shell has one too.", "Energies are from the valence-band top, and states are counted down to −12 eV. A shell may have gaps between its marks, so its centre is a mean and needn't be a level. Weight in a distant band can pull a mark far out, and the centre too.", "In reality the 5f states of U are much changed by spin–orbit coupling and by correlation, which are left out, so their figures are only a rough guide.", "The shares of the highest filled and the lowest empty state are means over any states that are degenerate with them. Those within 0.3 eV can differ, since a flatter band nearby can outweigh that state.", "The rest of the states lies in shells that aren't named, such as most elements' outer s, or in no orbital, as between the atoms. Most metals' empty p shells aren't projected on, so their neighbours' counts and shares take in part of that weight.", "The d shell of U is wide enough to take in part of the neighbours' states, so its weight in the filled states can be too high.", "The remaining notes are on the crystal's structure and ground state.", "Where empty 5f levels set the gap, that in r²SCAN+rVV10 can be far narrower than a hybrid functional's, and we haven't tested it against measurement.", "With spin–orbit coupling a gap in r²SCAN+rVV10 is usually too narrow, so it needn't be nearer the real one than the gap without."], "caution": "Some of these results are doubtful; see the notes after them.", "values": {"filled_shells": {"U 6d": {"electrons_per_atom": 1.7, "centre_eV": -3.19, "lower_mark_eV": -6.4, "upper_mark_eV": -1.7}, "U 5f": {"electrons_per_atom": 2.6, "centre_eV": -1.46, "lower_mark_eV": -3.6, "upper_mark_eV": -0.3}, "C 2p": {"electrons_per_atom": 2.4, "centre_eV": -4.86, "lower_mark_eV": -10.1, "upper_mark_eV": -0.3}, "O 2p": {"electrons_per_atom": 4.6, "centre_eV": -2.66, "lower_mark_eV": -6.6, "upper_mark_eV": -0.6}, "N 2p": {"electrons_per_atom": 3.3, "centre_eV": -4.48, "lower_mark_eV": -9.4, "upper_mark_eV": -0.3}, "H 1s": {"electrons_per_atom": 0.5, "centre_eV": -6.48, "lower_mark_eV": -9.7, "upper_mark_eV": -3.8}}, "shares_within_0.3_eV_of_the_valence_band_top_percent": {"C 2p": 36, "O 2p": 32, "N 2p": 21, "U 5f": 8, "the rest": 3}, "shares_within_0.3_eV_of_the_conduction_band_bottom_percent": {"U 5f": 96, "O 2p": 2, "C 2p": 1, "the rest": 1}, "shares_of_the_highest_filled_state_percent": {"O 2p": 46, "C 2p": 27, "N 2p": 22, "U 5f": 3, "the rest": 2}, "shares_of_the_lowest_empty_state_percent": {"U 5f": 98, "O 2p": 1, "the rest": 1}}, "structure": {"cell": {"a": 6.858, "b": 11.268, "c": 10.352, "beta": 91.11}, "sites": [["U", "4e", 0.2489, 0.1467, 0.1743], ["C", "4e", 0.0348, 0.0679, 0.699], ["C", "4e", 0.1257, 0.5372, 0.1433], ["C", "4e", 0.2577, 0.552, 0.0441], ["C", "4e", 0.2835, 0.6737, 0.0375], ["C", "4e", 0.4192, 0.7423, 0.9593], ["O", "4e", 0.0912, 0.1695, 0.6673], ["O", "4e", 0.1028, 0.5488, 0.7238], ["O", "4e", 0.1444, 0.1218, 0.0195], ["O", "4e", 0.3385, 0.1703, 0.3341], ["O", "4e", 0.4489, 0.6493, 0.4803], ["O", "4e", 0.4854, 0.5163, 0.6931], ["O", "4e", 0.4879, 0.1888, 0.6281], ["N", "4e", 0.0733, 0.6421, 0.1934], ["N", "4e", 0.1708, 0.7235, 0.1287], ["H", "4e", 0.1526, 0.6877, 0.6509], ["H", "4e", 0.3248, 0.0161, 0.487], ["H", "4e", 0.4844, 0.5682, 0.6167], ["H", "4e", 0.5192, 0.0702, 0.7326]], "relaxed_in": "r²SCAN+rVV10", "starting_structure": "a measured one from the Crystallography Open Database"}, "ground_state": {"method": "r²SCAN+rVV10", "program": "our DFT code", "energy_above_hull_meV_per_atom": 148, "magnetic_order": "none"}, "notes_on_the_results": {"notes": ["What a shell has below the lowest energy that is counted, as in the 2s bands of N, O and F, is left out, so its count can be short. That limit may run through a band here, so the marks and centres of C 2p may depend on it.", "The remaining notes are on the crystal's structure and ground state.", "The ground state's band edges weren't searched for again with spin–orbit coupling, so its gap with that may be too wide."]}, "run_times": {"this_property": ["Our DFT code, r²SCAN+rVV10 single point with density of states (76 atoms, 36 k-points, 240-point k-mesh for the density of states): 5.0 min on 16 vCPUs (Intel Xeon)."]}}